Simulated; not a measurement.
{"fragment": "CH3", "formula": "CH3", "covered_by": "CO*, 14 in the cell, or 12.5 a nm²", "face": "Mo(110)", "about": "Part of a network of reactions for the thermal atomic layer deposition of Mo on itself. The slab was cut from the crystal at rev-vdW-DF2's lattice (a = 3.149 Å), and is 6.7 Å thick, with its lowest 50% of atoms held. In rev-vdW-DF2's tests of this slab with Cl, CO and an adatom, a finer k-mesh than the energies' moved an energy of adsorption by up to 0.03 eV (1.5%), a wider cell (where the site was the same) by 0.02 eV (0.8%), and more held layers by 0.02 eV (0.9%), where the percentages are of those energies' mean size. ", "method": "Plane-wave PAW DFT in our DFT code. rev-vdW-DF2 made the structures and vibrations, from starts that learned potentials proposed, and r²SCAN+rVV10, optB88-vdW and RPBE are single points on those structures. optB88-vdW is close kin to rev-vdW-DF2, so their agreement shows little. RPBE has no dispersion, so it binds large fragments too weakly, to the slab and to each other. A star marks what is adsorbed. Energies are electronic, with no zero-point energy unless they say so. PET-MAD ran with D3 dispersion. The slab is Mo64, with its lowest 32 atoms held, in a cell of 1.12 nm² by 22.5 Å, with a dipole correction. Its k-mesh is 2×2 shifted for structures and 3×3 for energies, which are extrapolated from a Gaussian smearing of 0.2 eV. Each energy had a search for lower electronic states. rev-vdW-DF2's also tested for a magnet, and the other methods have spin only where it found one. In a bond or a structure the slab's atoms are marked (s) and the layer's (l), and z is from the slab's highest atom under the layer alone. Atoms count as bonded within 1.22 times the sum of their covalent radii plus 0.1 Å, and hollows of different stacking aren't told apart. Wavenumbers are with the slab held still, so by the reduced mass the stretch of a bond to one of its atoms is too low, by up to about half where that atom is much the lighter. The layer is held still too, so the stretch of a heavy atom's bond to one of its light atoms can be several times too low. The layer's copies are spectators, and whatever the equation names is added to them. Every structure has that same count, which stay whole on the slab but are arranged anew, and its energy is taken against the layer alone, as its own search arranged it, which needn't be the lowest way. What is added can squeeze the spectators into the rest of a small cell, which can cost more than on a wide face at this coverage. Only a metal atom that is added, bare or in a complex, may bond to spectators, and not if one of its ligands is their like. Any other bond to one counts as another species, and so as another step. Whether such a layer would form, or last at a process's temperature, isn't tested here.", "the_layer_alone_in_rev-vdW-DF2": {"copies_by_their_bonds": {"C to 1 Mo": 6, "C to 2 Mo": 4, "C to 3 Mo": 4}}, "known_errors": ["Against 9 binding energies of H, O and small molecules on Ru, Rh and Ir, derived from measurements, the mean absolute error was 0.33 eV (29% of the mean size) in rev-vdW-DF2, 0.49 (43%) in r²SCAN+rVV10, 0.33 (29%) in optB88-vdW and 0.29 (25%) in RPBE. In rev-vdW-DF2, all of them were too strong. RPBE's error is mostly that of NH₃ and two alkanes, which it binds too weakly or not at all. In rev-vdW-DF2, 7 differences between them of over 0.2 eV (0.61 on average) were 25% off, and 100% had the right sign. So rev-vdW-DF2 missed our pass mark (0.2 eV and 25%, with differences under 50% off and 85% right in sign). Trends between faces are barely tested. No measured case had a halogen, a precursor or a large ligand, or was on Mo or a compound.", "That check is of clean faces. Among spectators only two values were checked, water's binding among O on Ru and CO's barrier to burning among O on Rh (with 0.44 of a layer, against the measured 0.5), and the mean absolute error was 0.18 eV (20% of the mean size) in rev-vdW-DF2, 0.33 (37%) in r²SCAN+rVV10, 0.18 (21%) in optB88-vdW and 0.27 (30%) in RPBE. These are too few for a pass.", "A lower arrangement may exist. A fragment that is no step's reactant has seldom had such a start.", "Of 161 random states and tops on covered faces, a search twice as long from another seed found one lower by over 0.1 eV for 29 (18%), by 1.12 eV at most, and only a higher one for 25. It found one for 1 of the 2 that had none.", "In 14 random cases with no spin in the narrower cells, VASP's r²SCAN+rVV10 gave the saddles' heights over their two ends within 0.008 eV of this program's on average (1.0% of their mean size), and 0.04 eV at worst."], "search": "The learned potential PET-MAD relaxed 72 starts, and then 32 changes to the lowest. Some were set aside, as it bonded to a spectator (19 starts). Another learned potential relaxed the lowest again. DFT relaxed 4 of the proposed structures.", "reaction": "CH3(g) → CH3*", "its_energy_eV": {"covered": {"rev-vdW-DF2": -1.51, "r²SCAN+rVV10": -1.71, "optB88-vdW": -1.21, "RPBE": -0.1, "range": "1.61 eV, 142% of their mean size (0.50 eV without RPBE)", "signs": "agree"}, "clean": {"rev-vdW-DF2": -2.68, "r²SCAN+rVV10": -2.65, "optB88-vdW": -2.58, "RPBE": -2.04}}, "rise_from_the_clean_face_eV": {"rev-vdW-DF2": 1.17, "r²SCAN+rVV10": 0.94, "optB88-vdW": 1.37, "RPBE": 1.94, "range": "1.00 eV, 74% of their mean size (0.43 eV without RPBE)", "signs": "agree"}, "in_rev-vdW-DF2": {"bonded": "C to 3 Mo; H to 1 Mo", "bonded_on_the_clean_face": "C to 3 Mo", "bonds_to_the_slab_Å": {"C1–Mo(s)": [2.29, 2.37, 2.46], "H4–Mo(s)": [2.13]}, "own_bonds_Å": {"C1–H2": 1.1, "C1–H3": 1.1, "C1–H4": 1.13}, "bader_charge_e": -0.36, "bader_charges_e": {"C1": -0.58, "H2": 0.1, "H3": 0.12, "H4": 0.01}, "work_function_eV": {"the_layer_alone": 6.69, "with_it": 6.89}, "wavenumbers_cm-1": "257 284 363 411 499 578 1230 1276 1367 2641 2984 3015", "to_the_nearest_spectators_Å": ["H3–O(l) 2.05", "H2–C(l) 2.08", "H3–O(l) 2.46"], "structure_Å": "C1 0.00 0.00 1.61; H2 0.84 0.48 2.14; H3 -0.85 0.34 2.22; H4 0.14 -1.08 1.92; Mo(s) -0.19 -1.60 -0.13; Mo(s) -1.15 0.91 -0.15; Mo(s) 1.58 0.89 -0.05; O(l) -2.82 0.21 2.77; C(l) 2.84 0.53 1.60; O(l) -1.00 2.73 2.78"}, "run_times": ["a search for a fragment's layers with the learned potential PET-MAD (104 atoms): 2,762 s on 16 vCPUs (AMD EPYC).", "anneals by molecular dynamics, and relaxations with a learned potential, and not DFT (92 atoms): 118 s on one shared H100.", "relaxations with a learned potential, and not DFT, 2 runs (92 to 96 atoms): 1 to 2 s each on one shared H100.", "rev-vdW-DF2 relaxation of a slab in our DFT code, 8 runs (92 to 96 atoms): 68 to 208 s each on 16 vCPUs (AMD EPYC, Intel Xeon).", "rev-vdW-DF2 single point on a slab in our DFT code, with a search for lower electronic states, 3 runs (92 to 96 atoms): 21 to 632 s each on 16 vCPUs (AMD EPYC, Intel Xeon).", "a search for a fragment's poses with the learned potential PET-MAD (68 atoms): 51 s on 16 vCPUs (AMD EPYC).", "a search for a fragment's poses among spectators with the learned potential PET-MAD (96 atoms): 537 s on 16 vCPUs (Intel Xeon).", "r²SCAN+rVV10 single point on a slab in our DFT code, with a search for lower electronic states, 2 runs (92 to 96 atoms): 139 to 378 s each on 16 vCPUs (AMD EPYC, Intel Xeon).", "optB88-vdW single point on a slab in our DFT code, with a search for lower electronic states, 2 runs (92 to 96 atoms): 37 to 89 s each on 16 vCPUs (AMD EPYC, Intel Xeon).", "RPBE single point on a slab in our DFT code, with a search for lower electronic states, 2 runs (92 to 96 atoms): 37 to 89 s each on 16 vCPUs (AMD EPYC, Intel Xeon).", "rev-vdW-DF2 force constants of an adsorbate by finite differences in our DFT code (96 atoms): 354 s on 16 vCPUs (AMD EPYC)."]}